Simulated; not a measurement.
{"formula": "CeThSe2", "space_group": "I4_1/amd", "property": "band gap", "method": {"name": "HSE06, without phonons or spin–orbit coupling", "program": "dft", "known_error": "In our tests HSE06 left no gap in two magnets that are measured to have one of about 1 eV or more."}, "notes": ["The calculation keeps the crystal's symmetry, so it could miss a gap that needs orbitals or charges to order, or atoms to pair.", "The remaining notes are on the crystal's structure and ground state.", "r²SCAN leaves the 4f electron of trivalent Ce at the Fermi level, which can make an insulator a metal. A partly filled 4f shell has several states in r²SCAN, and a calculation can end in one that is up to 0.1 eV per atom above the lowest.", "r²SCAN+rVV10 can give a metal moments that are too large, or that the real one lacks, and can choose the wrong order."], "caution": "The crystal's structure or ground state is in some doubt; see the notes after the results.", "values": {"band_gap_eV": 0.0}, "structure": {"origin_choice": 2, "cell": {"a": 5.95, "c": 11.902}, "sites": [["Ce", "4a", 0, 0.75, 0.125], ["Th", "4b", 0, 0.25, 0.375], ["Se", "8e", 0, 0.25, 0.1253]], "relaxed_in": "r²SCAN+rVV10", "starting_structure": "a calculated one from the Alexandria database"}, "ground_state": {"method": "r²SCAN+rVV10", "program": "dft", "energy_above_hull_meV_per_atom": 12, "band_gap_eV": 0.0, "band_gap_with_spin_orbit_eV": 0.0, "magnetic_order": "antiferromagnetic", "kind_of_order_is_decided_in_this_method": false}, "notes_on_the_results": {"notes": ["The remaining notes are on the crystal's structure and ground state.", "The magnetic order is undecided, since the lowest states are too close to rank with confidence.", "In its magnetic order, a distortion strains the crystal by up to 1.1% and shifts atoms by up to 0.01 Å, which is averaged out in the structure that is given."]}, "run_times": {"this_property": ["HSE06 single point with band energies, 2 runs (16 atoms, 40 k-points, bands at 12 k-points, spin-polarised): 19 to 84 min each on 32 vCPUs (Intel Xeon).", "PBEsol+U single point, 2 runs (16 atoms, 6 k-points, spin-polarised): 20 s to 2.0 min each on 4 vCPUs (Intel Xeon).", "PBEsol+U search for the lowest filling of the orbitals (16 atoms, 6 k-points, spin-polarised, light settings): 4.4 min on 4 vCPUs (Intel Xeon).", "Together these used 55 vCPU-hours."]}}